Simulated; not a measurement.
{"formula": "InGa7Sb8", "space_group": "F-43m", "property": "band gap under pressure", "method": {"name": "r²SCAN+rVV10, from cells of slightly less and more volume with the shape and atoms relaxed, at 0 K", "program": "dft", "known_error": "In our tests of r²SCAN on nine mostly stiff crystals without moments, the gap's dE/d ln V was on average 1.0 eV from the measured one and its dE/dP 7 meV per GPa, though a soft crystal's error per GPa can be many times that."}, "notes": ["The remaining notes are on the crystal's structure and ground state.", "With spin–orbit coupling a gap in r²SCAN+rVV10 is usually too narrow, so it needn't be nearer the real one than the gap without."], "caution": "Some of these results are doubtful; see the notes after them.", "values": {"gap_slope_with_pressure_meV_per_GPa": 113, "gap_slope_with_log_volume_eV": -6.14, "least_direct_gap_slope_with_log_volume_eV": null, "hydrostatic_bulk_modulus_GPa": 54.2}, "structure": {"cell": {"a": 12.317}, "sites": [["In", "4a", 0, 0, 0], ["Ga", "4b", 0.5, 0.5, 0.5], ["Ga", "24g", 0.0002, 0.25, 0.25], ["Sb", "16e", 0.375, 0.375, 0.375], ["Sb", "16e", 0.8707, 0.8707, 0.8707]], "relaxed_in": "r²SCAN+rVV10", "starting_structure": "an ordered model of a disordered alloy, made by putting other elements into a structure from the Materials Project or the Crystallography Open Database and relaxing it with the learned potential PET-OMat"}, "ground_state": {"method": "r²SCAN+rVV10", "program": "dft", "energy_above_hull_meV_per_atom": 10, "band_gap_eV": 0.26, "band_gap_with_spin_orbit_eV": 0.0, "magnetic_order": "none"}, "notes_on_the_results": {"notes": ["With 1% less and more volume (steps of 0.01 in ln V), and the shape and atoms relaxed, the pressure changes by +0.56 and −0.53 GPa, which is a bulk modulus of 54.2 GPa.", "The r²SCAN+rVV10 gap changes by +61 meV when squeezed and by −62 meV when stretched, so dE/d ln V is −6.14 eV and dE/dP is 113.2 meV per GPa.", "The least direct gap is given no slope, since the cell folds the bands of a smaller one.", "Spin–orbit coupling closes the gap in r²SCAN+rVV10, so these values, which leave it out, may be far off.", "The remaining notes are on the crystal's structure and ground state.", "In r²SCAN+rVV10, a gap as narrow as this crystal's is often half the real one, or less."]}, "run_times": {"this_property": ["r²SCAN+rVV10 relaxation in a fixed cell, 3 runs (16 atoms, 5×5×5 k-mesh): from 11 s (1 step) to 17 s (3 steps) on 16 vCPUs (AMD EPYC), summing to 42 s.", "r²SCAN+rVV10 single point with band energies, 2 runs (16 atoms, 4×4×4 k-mesh, bands at 20 k-points): 10 to 13 s each on 16 vCPUs (AMD EPYC).", "Together these used 17 vCPU-minutes."]}}